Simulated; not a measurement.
{"formula": "La2W3O12", "space_group": "C2/c", "property": "Bader charges", "method": {"name": "r²SCAN, with Bader's analysis of the density", "program": "our DFT code", "known_error": "In our tests on over 100 crystals, our DFT code's and VASP's mean charges of an element differed by 0.01 e in the median, and by about 0.3 e at most, in perchlorates, where our DFT code's match a calculation with all the electrons."}, "notes": ["Sites are numbered by element in the order of the structure's list, and are given only where an element's atoms differ by 0.05 e or more.", "A Bader charge is not an oxidation state: in a salt it's usually smaller, and in an alloy it also counts how the atoms share the space.", "Our own script averages the atoms' charges, and gives any maximum of the density on a bond between two like atoms of a non-metal or metalloid to those atoms.", "The values leave out spin–orbit coupling.", "The remaining notes are on the crystal's structure and ground state.", "In a wide-gap oxide of Ti, V, Nb, Ta, Mo or W, the gap in r²SCAN is typically 0 to 15% below the measured edge of absorption, by our tests."], "values": {"mean_charges_e": {"La": 2.31, "W": 3.02, "O": -1.14}, "charges_of_unlike_sites_e": {"W1": 2.97, "W2": 3.04, "O1": -1.19, "O2": -1.21, "O3": -1.21, "O4": -1.04, "O5": -1.08, "O6": -1.11}, "mean_basin_volumes_Å3": {"La": 18.2, "W": 10.2, "O": 15.6}}, "structure": {"cell": {"a": 7.902, "b": 11.844, "c": 11.719, "beta": 109.43}, "sites": [["La", "8f", 0.1815, 0.1264, 0.0959], ["W", "4e", 0, 0.882, 0.25], ["W", "8f", 0.1544, 0.3537, 0.5466], ["O", "8f", 0.0122, 0.0404, 0.8853], ["O", "8f", 0.0683, 0.3, 0.9616], ["O", "8f", 0.1178, 0.2127, 0.4265], ["O", "8f", 0.1374, 0.4613, 0.4415], ["O", "8f", 0.191, 0.2042, 0.7804], ["O", "8f", 0.2191, 0.4223, 0.6901]], "relaxed_in": "r²SCAN", "starting_structure": "a calculated one from the Materials Project"}, "ground_state": {"method": "r²SCAN", "program": "our DFT code", "energy_above_hull_meV_per_atom": 0, "magnetic_order": "none"}, "run_times": {"this_property": ["Our DFT code, r²SCAN single point with Bader charges (34 atoms, 96 k-points): 14 s on 16 vCPUs (AMD EPYC)."]}}